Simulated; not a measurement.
{"formula": "Li2CuRuF8", "space_group": "Cmmm", "property": "Bader charges", "method": {"name": "r²SCAN+U (U = 3 eV on Cu), with Bader's analysis of the density", "program": "our DFT code", "known_error": "In our tests on over 100 crystals, our DFT code's and VASP's mean charges of an element differed by 0.01 e in the median, and by about 0.3 e at most, in perchlorates, where our DFT code's match a calculation with all the electrons."}, "notes": ["Sites are numbered by element in the order of the structure's list, and are given only where an element's atoms differ by 0.05 e or more.", "A Bader charge is not an oxidation state: in a salt it's usually smaller, and in an alloy it also counts how the atoms share the space.", "Our own script averages the atoms' charges, and gives any maximum of the density on a bond between two like atoms of a non-metal or metalloid to those atoms.", "The remaining notes are on the crystal's structure and ground state.", "r²SCAN+U can choose the wrong magnetic order, or give one to a crystal that really has none.", "Where Cu is beyond divalent, the gap and the moments can be false: r²SCAN with a U gave both to LaCuO₃, whose films are paramagnetic metals (Wang et al., arXiv:2504.07369, 2025)."], "caution": "The crystal's structure or ground state is in some doubt; see the notes after the results.", "structure": {"cell": {"a": 6.335, "b": 6.544, "c": 6.39}, "sites": [["Li", "4k", 0, 0, 0.2223], ["Cu", "2b", 0.5, 0, 0], ["Ru", "2c", 0.5, 0, 0.5], ["F", "4g", 0.2074, 0, 0], ["F", "4h", 0.2042, 0, 0.5], ["F", "8n", 0, 0.3045, 0.2699]], "relaxed_in": "r²SCAN+U (U = 3 eV on Cu)", "starting_structure": "a calculated one from the Alexandria database"}, "values": {"mean_charges_e": {"Li": 0.93, "Cu": 1.43, "Ru": 2.22, "F": -0.69}, "charges_of_unlike_sites_e": {"F1": -0.79, "F2": -0.63, "F3": -0.67}, "mean_basin_volumes_Å3": {"Li": 3.0, "Cu": 9.3, "Ru": 10.4, "F": 13.3}}, "ground_state": {"method": "r²SCAN+U", "program": "our DFT code", "energy_above_hull_meV_per_atom": 19, "magnetic_order": "antiferromagnetic", "kind_of_order_is_decided_in_this_method": false}, "notes_on_the_results": {"notes": ["The remaining notes are on the crystal's structure and ground state.", "The magnetic order is undecided, since the lowest states are too close to rank with confidence.", "The gap depends on the order: in r²SCAN+U and on the same k-points, another state, with a net moment of 3.0 μB per formula unit, has a gap that is 0.05 eV narrower.", "The crystal has moments on Ru, which has no U, and in our tests on such compounds the gap in r²SCAN+U was typically a third of HSE06's.", "The ground state leaves out spin–orbit coupling, which is strong on Ru, and can change or remove the moments, and with them the order and any gap."]}, "run_times": {"this_property": ["Our DFT code, r²SCAN+U single point with Bader charges (24 atoms, 144 k-points, spin-polarised): 42 s on 16 vCPUs (Intel Xeon)."]}}